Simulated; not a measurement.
{"formula": "Fe2Co3Ge", "space_group": "P-3m1", "property": "Raman spectrum", "method": {"name": "harmonic modes at Γ, from force constants by displacements in r²SCAN", "program": "The DFT code, with our own scripts for the modes and their symmetries", "known_error": "In our tests on 8 metals, half of 23 measured Raman lines were met within 2.1%, but three were 13 to 15% off."}, "notes": ["Only a few kinds of bond are examined in naming a mode's motion, so it may also stretch others.", "The lines' areas aren't calculated.", "Scattering by magnons is left out.", "The k-points can move a metal's low modes far: in our tests a denser mesh raised one by half in one metal, and made a large imaginary one real in another.", "The remaining notes are on the crystal's structure and ground state.", "r²SCAN puts the magnetic metals Cr, Fe and Co too low in energy beside many of their compounds, so one that has been made can seem unstable, most of all where that element is among its competing phases.", "r²SCAN can give a metal moments that are too large, or that the real one lacks, and can choose the wrong order."], "caution": "Some of these results are doubtful; see the notes after them.", "structure": {"cell": {"a": 4.025, "c": 9.889}, "sites": [["Fe", "1a", 0, 0, 0], ["Fe", "1b", 0, 0, 0.5], ["Fe", "2d", "1/3", "2/3", 0.1661], ["Co", "2c", 0, 0, 0.2479], ["Co", "2d", "1/3", "2/3", 0.4168], ["Co", "2d", "1/3", "2/3", 0.9195], ["Ge", "2d", "1/3", "2/3", 0.667]], "relaxed_in": "r²SCAN", "starting_structure": "a calculated one from the Alexandria database"}, "values": {"lines_allowed_by_symmetry": 10, "strongest_line_cm-1": null, "strongest_line_percent_of_area": null, "strongest_line_efficiency_1e-9_per_cm_per_sr": null, "total_efficiency_1e-9_per_cm_per_sr": null, "lines": [{"frequency_cm-1": 109, "symmetry": "Eg", "kinetic_energy_and_motion": "Co 45%, Ge 39%, Fe 16%"}, {"frequency_cm-1": 186, "symmetry": "A1g", "kinetic_energy_and_motion": "Ge 70%, Co 28%"}, {"frequency_cm-1": 190, "symmetry": "Eg", "kinetic_energy_and_motion": "Co 39%, Fe 33%, Ge 28%"}, {"frequency_cm-1": 202, "symmetry": "A1g", "kinetic_energy_and_motion": "Co 58%, Fe 42%"}, {"frequency_cm-1": 247, "symmetry": "A1g", "kinetic_energy_and_motion": "Co 76%, Ge 20%; stretches Co–Ge"}, {"frequency_cm-1": 252, "symmetry": "Eg", "kinetic_energy_and_motion": "Co 95%; stretches Co–Ge"}, {"frequency_cm-1": 255, "symmetry": "A1g", "kinetic_energy_and_motion": "Co 81%; stretches Co–Ge"}, {"frequency_cm-1": 261, "symmetry": "Eg", "kinetic_energy_and_motion": "Co 70%, Ge 30%; stretches Co–Ge"}, {"frequency_cm-1": 269, "symmetry": "Eg", "kinetic_energy_and_motion": "Co 51%, Fe 48%"}, {"frequency_cm-1": 276, "symmetry": "A1g", "kinetic_energy_and_motion": "Co 57%, Fe 41%"}], "optical_modes_by_where_symmetry_allows_them": {"Raman": "5A1g + 5Eg", "infrared": "6A2u + 6Eu"}}, "ground_state": {"method": "r²SCAN", "program": "dft", "energy_above_hull_meV_per_atom": 2, "magnetic_order": "ferromagnetic"}, "notes_on_the_results": {"notes": ["In r²SCAN the crystal has no gap, so any laser would be in resonance.", "A separate calculation of its harmonic spectrum, by frozen waves, found no imaginary mode at its own wavevectors."]}, "run_times": {"this_property": ["r²SCAN finite-difference Γ-point phonons with their ground state (12 atoms, 576 k-points, spin-polarised): 17 min on 16 vCPUs (Intel Xeon)."]}}